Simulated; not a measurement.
{"formula": "FeCo14Ga", "space_group": "Cmmm", "property": "Bader charges", "method": {"name": "r²SCAN, with Bader's analysis of the density", "program": "our DFT code", "known_error": "In our tests on over 100 crystals, our DFT code's and VASP's mean charges of an element differed by 0.01 e in the median, and by about 0.3 e at most, in perchlorates, where our DFT code's match a calculation with all the electrons."}, "notes": ["Sites are numbered by element in the order of the structure's list, and are given only where an element's atoms differ by 0.05 e or more.", "A Bader charge is not an oxidation state: in a salt it's usually smaller, and in an alloy it also counts how the atoms share the space.", "Our own script averages the atoms' charges, and gives any maximum of the density on a bond between two like atoms of a non-metal or metalloid to those atoms.", "Electrons between the atoms, as in an electride, count as an atom's unless the density has a maximum there.", "The remaining notes are on the crystal's structure and ground state.", "r²SCAN puts the magnetic metals Cr, Fe and Co too low in energy beside many of their compounds, so one that has been made can seem unstable, most of all where that element is among its competing phases.", "r²SCAN can give a metal moments that are too large, or that the real one lacks, and can choose the wrong order."], "values": {"mean_charges_e": {"Fe": 0.28, "Co": -0.03, "Ga": 0.2}, "charges_of_unlike_sites_e": {"Co1": 0.0, "Co2": 0.0, "Co3": -0.14, "Co4": 0.01, "Co5": 0.01, "Co6": -0.07}, "mean_basin_volumes_Å3": {"Fe": 10.7, "Co": 11.2, "Ga": 11.6}}, "structure": {"cell": {"a": 5.627, "b": 7.964, "c": 7.972}, "sites": [["Fe", "2a", 0, 0, 0], ["Co", "2c", 0.5, 0, 0.5], ["Co", "2d", 0, 0, 0.5], ["Co", "4e", 0.25, 0.25, 0], ["Co", "4f", 0.25, 0.25, 0.5], ["Co", "8n", 0, 0.2515, 0.2518], ["Co", "8o", 0.2451, 0, 0.2533], ["Ga", "2b", 0.5, 0, 0]], "relaxed_in": "r²SCAN", "starting_structure": "a calculated one from the Alexandria database"}, "ground_state": {"method": "r²SCAN", "program": "our DFT code", "energy_above_hull_meV_per_atom": 14, "magnetic_order": "ferromagnetic"}, "notes_on_the_results": {"notes": ["The remaining notes are on the crystal's structure and ground state.", "The crystal's relaxation began in space group Amm2 with 16 atoms in the primitive cell, and ended within 0.03 Å of the higher symmetry of space group Cmmm."]}, "run_times": {"this_property": ["Our DFT code, r²SCAN single point with Bader charges (16 atoms, 1,152 k-points, spin-polarised): 3.1 min on 16 vCPUs (AMD EPYC)."]}}